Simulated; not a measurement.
{"formula": "K3ClF2", "space_group": "Immm", "property": "spin–orbit splittings at the band edges", "method": {"name": "r²SCAN with spin–orbit coupling", "program": "dft", "known_error": "In our tests on 11 semiconductors with no atom heavier than tellurium, r²SCAN's split-off energies were typically 5% under the measured ones (in Carrier and Wei, arXiv:cond-mat/0403409), while its gaps are usually too narrow, and its spin splittings have had only one test against measurement (Sakano et al., arXiv:1205.3005)."}, "notes": ["The bands, and so the gap, were made self-consistent with spin–orbit coupling, with no atom moved.", "The crystal has an inversion, which with time reversal keeps every level twofold, so no band's spins are split.", "The remaining notes are on the crystal's structure and ground state.", "The gap of a halide in r²SCAN+rVV10 is typically 25 to 35% too narrow, by our tests."], "structure": {"cell": {"a": 4.024, "b": 5.169, "c": 13.375}, "sites": [["K", "2a", 0, 0, 0], ["K", "4j", 0.5, 0, 0.3077], ["Cl", "2c", 0.5, 0.5, 0], ["F", "4i", 0, 0, 0.1886]], "relaxed_in": "r²SCAN+rVV10", "starting_structure": "a calculated one from the Alexandria database"}, "values": {"r²SCAN_gap_without_the_coupling_eV": 5.92, "r²SCAN_gap_with_the_coupling_eV": 5.91, "valence_top_at": "Γ", "conduction_bottom_at": "Γ", "valence_spin_splitting_meV": 0, "valence_spin_splitting_coefficient_α_eV_Å": 0, "conduction_spin_splitting_meV": 0, "conduction_spin_splitting_coefficient_α_eV_Å": 0}, "ground_state": {"method": "r²SCAN+rVV10", "program": "dft", "energy_above_hull_meV_per_atom": 38, "magnetic_order": "none"}, "notes_on_the_results": {"notes": ["Without the coupling, neither edge is a threefold level that lies clear of the other bands, so no split-off energy is given."]}, "run_times": {"this_property": ["r²SCAN single point, 2 runs (6 atoms): 9 s (72 k-points) and 14 s (288 k-points) on 4 vCPUs (Intel Xeon).", "r²SCAN single point with band energies, 2 runs (6 atoms, 72 k-points): 5 s (bands at 4 k-points) and 8 s (bands at 77 k-points) on 4 vCPUs (Intel Xeon).", "r²SCAN+SOC single point with band energies (6 atoms, 72 k-points, with a search for the band edges over many further k-points): 6 s on 16 vCPUs (Intel Xeon).", "Together these used 4.0 vCPU-minutes."]}}